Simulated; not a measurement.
{"formula": "Y2Ru5InSi2", "space_group": "P4/mbm", "property": "orbital make-up of the electronic states", "method": {"name": "r²SCAN, with Löwdin's projections of the states", "program": "our DFT code", "known_error": "In our tests on 61 crystals, our DFT code and VASP agreed within 0.05 eV on a centre and 1 point on a share nine times in ten, but another choice of orbitals often changes a share by 10 to 60% of itself, and typically moves a centre by 0.1 eV, or by 0.3 for an early metal's d and 0.7 for a metal's p."}, "notes": ["Our DFT code projects the states on free atoms' orbitals, made orthogonal by Löwdin's method, and our own script averages over energy, so counts and shares are approximate.", "A shell's centre is the mean energy of the middle 80% of its filled states, over all its element's atoms, and its marks are the means around their 10% and 90% points. Its count includes its share of the bonds, so a formally empty shell has one too.", "Energies are from the Fermi level, and states are counted down to −12 eV, or −17 for Y 4d, In 5s, In 5p and Si 3p. A shell may have gaps between its marks, so its centre is a mean and needn't be a level. Weight in a distant band can pull a mark far out, and the centre too.", "Densities of states are of both spins, and are converged to about 5%, except beside narrow peaks and in dips. Those at the Fermi level are averaged over about 0.1 eV, so beside a steep edge they take in its tail.", "The rest of the states lies in shells that aren't named, such as most elements' outer s, or in no orbital, as between the atoms. Most metals' empty p shells aren't projected on, so their neighbours' counts and shares take in part of that weight.", "The d shell of Y is wide enough to take in part of the neighbours' states, so its weight in the filled states and at the Fermi level can be too high.", "These states are calculated without spin–orbit coupling, which would split In 5p."], "values": {"filled_shells": {"Y 4d": {"electrons_per_atom": 2.0, "centre_eV": -2.32, "lower_mark_eV": -5.9, "upper_mark_eV": -0.6}, "Ru 4d": {"electrons_per_atom": 7.5, "centre_eV": -1.99, "lower_mark_eV": -4.4, "upper_mark_eV": -0.5}, "In 5s": {"electrons_per_atom": 1.0, "centre_eV": -6.04, "lower_mark_eV": -7.2, "upper_mark_eV": -3.5}, "In 5p": {"electrons_per_atom": 2.2, "centre_eV": -2.64, "lower_mark_eV": -5.6, "upper_mark_eV": -0.7}, "Si 3p": {"electrons_per_atom": 2.6, "centre_eV": -3.92, "lower_mark_eV": -5.6, "upper_mark_eV": -1.4}}, "states_at_the_fermi_level_per_eV_per_atom": 0.54, "mean_states_per_eV_per_atom_in_ranges_from_the_fermi_level": {"−1.5 to 0 eV": 1.26, "−0.3 to 0 eV": 0.7, "0 to 0.3 eV": 0.36, "0 to 1.5 eV": 0.3}, "shares_at_the_fermi_level_percent": {"Ru 4d": 71, "Y 4d": 10, "Si 3p": 5, "In 5p": 4, "the rest": 10}, "states_at_the_fermi_level_per_eV_per_atom_of_its_element": {"Y 4d": 0.26, "Ru 4d": 0.77, "In 5s": 0.012, "In 5p": 0.22, "Si 3p": 0.12}}, "structure": {"cell": {"a": 10.043, "c": 3.266}, "sites": [["Y", "4g", 0.1741, 0.6741, 0], ["Ru", "2c", 0, 0.5, 0.5], ["Ru", "8j", 0.0692, 0.215, 0.5], ["In", "2a", 0, 0, 0], ["Si", "4g", 0.3749, 0.8749, 0]], "relaxed_in": "r²SCAN", "starting_structure": "a calculated one from the Alexandria database"}, "ground_state": {"method": "r²SCAN", "program": "our DFT code", "energy_above_hull_meV_per_atom": 2, "magnetic_order": "none"}, "notes_on_the_results": {"notes": ["Within 1.5 eV of the Fermi level the density of states, per eV and atom and averaged over about 0.1 eV, is highest (1.57) at −0.95 eV. Within 1.5 eV of the Fermi level it is lowest (0.14) at +1.00 eV."]}, "run_times": {"this_property": ["Our DFT code, r²SCAN single point with density of states (20 atoms, 176 k-points, 980-point k-mesh for the density of states): 45 s on 16 vCPUs (AMD EPYC)."]}}